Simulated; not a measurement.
{"material": "AuAl2", "structure_type": "fluorite", "space_group": "Fm-3m (225)", "method": "Plane-wave PAW DFT, on a perfect, fully ordered crystal. r²SCAN, PBEsol and RPBE each relaxed it at 0 K within its space group, and searched its primitive cell for a lower electronic or magnetic state. Each keeps its own lattice. The main method is r²SCAN, whose lattice and moments any further method takes, with no such search. Spin–orbit coupling is left out unless it's named. The linearised Boltzmann equation was solved with harmonic phonons and their couplings from density-functional perturbation theory. It leaves out thermal expansion, anharmonicity, defects, and scattering by other electrons or by spins. A mean resistivity is that of the mean conductivity. A mean free path is the Fermi surface's ρλ over the resistivity, unless it's weighted by the current.", "lab_check": "This method missed its lab check. At room temperature the main method differed from the measured phonon-limited resistivities of 10 compounds by a factor of 1.6 on average (7 too low). Studies of one compound can differ by 70%. It differed from 16 less certain values, most of which include defects' resistance, by a factor of 1.9 on average (15 too low).", "conventional_cell_by_method": {"r²SCAN": {"a_A": 6.0121}, "PBEsol": {"a_A": 6.0027}, "RPBE": {"a_A": 6.0996}}, "primitive_cell_in_r²SCAN": {"vectors_A": [[0.0, 3.0061, 3.0061], [3.0061, 0.0, 3.0061], [3.0061, 3.0061, 0.0]], "fractional_sites": [["Al", 0.25, 0.25, 0.25], ["Al", 0.75, 0.75, 0.75], ["Au", 0.0, 0.0, 0.0]]}, "by_method": {"r²SCAN": {"resistivity_uohm_cm": {"295 K": 5.92, "373 K": 7.75, "673 K": 14.6}, "at_295_K": {"mean_free_path_nm": 17.2, "current_weighted_mean_free_path_nm": 18.7}, "on_the_0_K_Fermi_surface": {"electron_phonon_coupling": 0.352, "transport_coupling": 0.328, "log_mean_phonon_meV": 19.2, "squared_plasma_energy_eV2": 59.7}}, "PBEsol": {"resistivity_uohm_cm": {"295 K": 5.74, "373 K": 7.49, "673 K": 14.1}, "at_295_K": {"mean_free_path_nm": 17.6, "current_weighted_mean_free_path_nm": 19.0}, "on_the_0_K_Fermi_surface": {"electron_phonon_coupling": 0.332, "transport_coupling": 0.309, "log_mean_phonon_meV": 18.3, "squared_plasma_energy_eV2": 58.4}}, "RPBE": {"resistivity_uohm_cm": {"295 K": 6.42, "373 K": 8.36, "673 K": 15.6}, "at_295_K": {"mean_free_path_nm": 16.1, "current_weighted_mean_free_path_nm": 17.3}, "on_the_0_K_Fermi_surface": {"electron_phonon_coupling": 0.362, "transport_coupling": 0.334, "log_mean_phonon_meV": 17.5, "squared_plasma_energy_eV2": 56.9}}, "r²SCAN with spin–orbit coupling": {"resistivity_uohm_cm": {"295 K": 6.84, "373 K": 8.94, "673 K": 16.6}, "at_295_K": {"mean_free_path_nm": 16.4, "current_weighted_mean_free_path_nm": 17.6}, "on_the_0_K_Fermi_surface": {"electron_phonon_coupling": 0.355, "transport_coupling": 0.328, "log_mean_phonon_meV": 19.4, "squared_plasma_energy_eV2": 50.0}}}, "mean_resistivity_at_295_K": {"range_across_methods_as_percent_of_their_mean": 18.0, "over_copper's_in_the_same_functional": {"r²SCAN": 3.57, "PBEsol": 3.54, "RPBE": 3.44, "r²SCAN with spin–orbit coupling": 4.12}}, "convergence_in_r²SCAN_at_295_K": {"meshes": {"electrons": [16, 16, 16], "phonons": [4, 4, 4], "scattering": [16, 16, 16]}, "compared_with": {"electrons": [24, 24, 24], "phonons": [6, 6, 6], "scattering": [24, 24, 24]}, "largest_change_of_the_resistivity_along_an_axis_percent": -0.1}, "run_times": ["r²SCAN relaxation of the crystal, with a search for lower electronic states, in the DFT code (3 atoms): 18 s on 16 vCPUs (AMD EPYC).", "PBEsol relaxation of the crystal, with a search for lower electronic states, in the DFT code (3 atoms): 10 s on 32 vCPUs (AMD EPYC).", "RPBE relaxation of the crystal, with a search for lower electronic states, in the DFT code (3 atoms): 10 s on 32 vCPUs (AMD EPYC).", "r²SCAN phonons and phonon-limited resistivity, in the DFT code, 3 runs (3 atoms): 95 to 317 s each on 32 vCPUs (AMD EPYC).", "PBEsol phonons and phonon-limited resistivity, in the DFT code, 2 runs (3 atoms): 76 to 79 s each on 32 vCPUs (AMD EPYC).", "RPBE phonons and phonon-limited resistivity, in the DFT code, 2 runs (3 atoms): 77 to 80 s each on 32 vCPUs (AMD EPYC).", "r²SCAN with spin–orbit coupling phonons and phonon-limited resistivity, in the DFT code, 2 runs (3 atoms): 335 to 1,308 s each on 32 vCPUs (AMD EPYC, Intel Xeon)."]}